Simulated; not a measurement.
{"formula": "Ti6RhSb2", "space_group": "P-62m", "property": "electric field gradients and quadrupole couplings", "method": {"name": "r²SCAN", "program": "dft", "known_error": "In our tests on 74 crystals, 83 quadrupole couplings of various elements lay typically 10% from the measured ones, and within 25% four times in five, though small ones can be far off."}, "notes": ["The gradients are for atoms at rest. Vzz is the tensor's principal value of largest size. A coupling is the size of eQVzz/h, for the isotope's tabulated quadrupole moment Q (Stone, IAEA, INDC(NDS)-0833, 2021). A site's number counts its element's sites in the structure's order.", "Spin–orbit coupling is left out, which can move the gradients at and beside Sb. In our tests it moved some heavy elements' by next to nothing, and Bi's in Bi₂Se₃ by over half."], "caution": "Some of these results are doubtful; see the notes after them.", "values": {"sites": {"Ti1": {"Vzz_1e21_V_per_m2": 3.03, "asymmetry": 0.69, "isotope": "49Ti", "quadrupole_coupling_size_MHz": 18.1, "highest_NQR_line_MHz": 3.68}, "Ti2": {"Vzz_1e21_V_per_m2": -1.78, "asymmetry": 0.74, "isotope": "49Ti", "quadrupole_coupling_size_MHz": 10.6, "highest_NQR_line_MHz": 2.14}, "Rh": {"Vzz_1e21_V_per_m2": 19.5, "asymmetry": 0.0}, "Sb": {"Vzz_1e21_V_per_m2": 5.98, "asymmetry": 0.0, "Vzz_axis": "along c", "isotope": "121Sb", "quadrupole_coupling_size_MHz": 78.5, "highest_NQR_line_MHz": 23.6}}}, "structure": {"cell": {"a": 7.37, "c": 3.418}, "sites": [["Ti", "3f", 0.3993, 0, 0], ["Ti", "3g", 0.7506, 0, 0.5], ["Rh", "1a", 0, 0, 0], ["Sb", "2d", "1/3", "2/3", 0.5]], "relaxed_in": "r²SCAN", "starting_structure": "a calculated one from the Open Quantum Materials Database"}, "ground_state": {"method": "r²SCAN", "program": "dft", "energy_above_hull_meV_per_atom": 50, "magnetic_order": "none"}, "notes_on_the_results": {"notes": ["By Löwdin's projections, Sb's p orbital along the axis of Vzz holds 1.23 electrons, and the two across it 1.32 each on average. These counts move charge from anions to cations, so they compare only between sites with like neighbours, and to about 0.03 electron. In our tests an imbalance of under 0.2 electron followed the gradient poorly.", "At Ti1, Ti2 and Rh, a coarser mesh of k-points may change the gradient by up to a quarter, or by 0.04 × 10²¹ V/m² where it is small."]}, "run_times": {"this_property": ["r²SCAN single point with electric field gradients (9 atoms, 2,904 k-points): 18 s on 16 vCPUs (AMD EPYC).", "r²SCAN single point with electric field gradients (9 atoms, 1,539 k-points): 35 s on 4 vCPUs (AMD EPYC).", "r²SCAN single point (9 atoms, 735 k-points): 27 s on 4 vCPUs (AMD EPYC).", "Together these used 8.9 vCPU-minutes."]}}